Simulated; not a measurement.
{"formula": "Ba2Au3GaGe4", "space_group": "P-4m2", "property": "orbital make-up of the electronic states", "method": {"name": "r²SCAN, with Löwdin's projections of the states", "program": "our DFT code", "known_error": "In our tests on 61 crystals, our DFT code and VASP agreed within 0.05 eV on a centre and 1 point on a share nine times in ten, but another choice of orbitals often changes a share by 10 to 60% of itself, and typically moves a centre by 0.1 eV, or by 0.3 for an early metal's d and 0.7 for a metal's p."}, "notes": ["Our DFT code projects the states on free atoms' orbitals, made orthogonal by Löwdin's method, and our own script averages over energy, so counts and shares are approximate.", "A shell's centre is the mean energy of the middle 80% of its filled states, over all its element's atoms, and its marks are the means around their 10% and 90% points. Its count includes its share of the bonds, so a formally empty shell has one too.", "Energies are from the Fermi level, and states are counted down to −12 eV, or −17 for Ba 5p, Ga 4s, Ga 4p, Ge 4s and Ge 4p. A shell may have gaps between its marks, so its centre is a mean and needn't be a level. Weight in a distant band can pull a mark far out, and the centre too.", "Densities of states are of both spins, and are converged to about 5%, except beside narrow peaks and in dips. Those at the Fermi level are averaged over about 0.1 eV, so beside a steep edge they take in its tail.", "The rest of the states lies in shells that aren't named, such as most elements' outer s, or in no orbital, as between the atoms. Most metals' empty p shells aren't projected on, so their neighbours' counts and shares take in part of that weight.", "The empty d shell of Ba is projected on for the shares, and not for the counts.", "The d shell of Ba is wide enough to take in part of the neighbours' states, so its weight at the Fermi level can be too high.", "These states are calculated without spin–orbit coupling, which would split Au 5d and Ba 5p."], "structure": {"cell": {"a": 4.615, "c": 10.651}, "sites": [["Ba", "2g", 0, 0.5, 0.2497], ["Au", "1a", 0, 0, 0], ["Au", "2g", 0, 0.5, 0.6229], ["Ga", "1b", 0.5, 0.5, 0], ["Ge", "1c", 0.5, 0.5, 0.5], ["Ge", "1d", 0, 0, 0.5], ["Ge", "2g", 0, 0.5, 0.8699]], "relaxed_in": "r²SCAN", "starting_structure": "a calculated one from the Alexandria database"}, "values": {"filled_shells": {"Ba 5p": {"electrons_per_atom": 6.0, "centre_eV": -13.5, "lower_mark_eV": -13.7, "upper_mark_eV": -12.3}, "Au 5d": {"electrons_per_atom": 9.6, "centre_eV": -4.99, "lower_mark_eV": -6.1, "upper_mark_eV": -3.4}, "Ga 4s": {"electrons_per_atom": 1.3, "centre_eV": -6.16, "lower_mark_eV": -10.1, "upper_mark_eV": -1.9}, "Ga 4p": {"electrons_per_atom": 2.1, "centre_eV": -4.15, "lower_mark_eV": -10.1, "upper_mark_eV": -0.9}, "Ge 4s": {"electrons_per_atom": 1.6, "centre_eV": -8.31, "lower_mark_eV": -10.5, "upper_mark_eV": -2.6}, "Ge 4p": {"electrons_per_atom": 3.1, "centre_eV": -3.02, "lower_mark_eV": -6.9, "upper_mark_eV": -0.5}}, "states_at_the_fermi_level_per_eV_per_atom": 0.39, "mean_states_per_eV_per_atom_in_ranges_from_the_fermi_level": {"−1.5 to 0 eV": 0.47, "−0.3 to 0 eV": 0.42, "0 to 0.3 eV": 0.36, "0 to 1.5 eV": 0.29}, "shares_at_the_fermi_level_percent": {"Ge 4p": 53, "Ba 5d": 18, "Au 5d": 10, "Ge 4s": 4, "Ga 4p": 4, "Ga 4s": 2, "the rest": 9}, "states_at_the_fermi_level_per_eV_per_atom_of_its_element": {"Ba 5d": 0.36, "Au 5d": 0.13, "Ga 4s": 0.072, "Ga 4p": 0.16, "Ge 4s": 0.043, "Ge 4p": 0.52}}, "ground_state": {"method": "r²SCAN", "program": "our DFT code", "energy_above_hull_meV_per_atom": 16, "magnetic_order": "none"}, "notes_on_the_results": {"notes": ["Within 1.5 eV of the Fermi level the density of states, per eV and atom and averaged over about 0.1 eV, is highest (0.61) at the lower end of that range. Within 1.5 eV of the Fermi level it is lowest (0.17) at +0.55 eV."]}, "run_times": {"this_property": ["Our DFT code, r²SCAN single point with density of states, 2 runs (10 atoms, 256 k-points, 1,372-point k-mesh for the density of states): 36 to 42 s each on 16 vCPUs (AMD EPYC).", "Of these, the runs added for the analysis of the shells (methods run: r²SCAN) used 9.6 vCPU-minutes.", "Of these, the runs added for the analysis of the Fermi level (methods run: r²SCAN) used 11 vCPU-minutes.", "A calculation may also rest on runs that weren't added for it."]}}